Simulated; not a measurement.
{"material": "amorphous SiO₂/largely crystalline HfO₂ with an oxide layer of 50% Mg and 50% U", "family": "dipole layers between amorphous silica and largely crystalline hafnia", "design": {"dopant": "U", "codopant": "Mg", "share": 50}, "added_cations_1e14_per_cm2": {"Mg": 3.63, "U": 3.63}, "method": "Learned potentials made this structure. NEP89 quenched the two films, and PET-MAD relaxed them, and then, with every mass set to 25 u, melted the middle of the stack at 5000 K, held it at 3200 K for 4.5 ps, cooled it to 1400 K in 9 ps and then to 100 K, and relaxed it. r²SCAN at 500 eV (PAW, Γ point, dipole correction) then relaxed it for up to 12 steps, towards 0.12 eV/Å. Atoms tagged 0 stayed where the potentials put them, and those tagged 2 moved as one body. The undoped stacks' and crystalline oxides' values were calculated beforehand in the DFT code, with the same PAW files. A threshold shift is the vacuum step of a blank, which is the same stack with a layer of HfO₂, less this stack's.", "check_against_measurements": "This method missed its check: for six elements, differences between mean shifts were 0.32 V off, where 0.25 was allowed and predicting no change gives 0.44. That supports a large change's direction, and not its size. The other quantities are unchecked. No measured shift was compared for U.", "limits": "There is no silicon channel, gate metal or fixed charge, and the layer was put at the interface by hand. The potentials have no explicit long-range electrostatics. PET-MAD's energies favour large dipoles more than r²SCAN's do, so it probably exaggerates differences between layers. The slab's free faces can set its gap. The melt's height is fixed by an assumed volume for each oxide, which the added thickness mostly repeats.", "note": "This is one small glass. Its step scatters from glass to glass by 0.6 to 1.2 V, depending on the layer, so only the mean of many is a prediction. A state's shares are as the DFT code divides it among the atoms, and another division would give other shares.", "zero_of_the_shifts": "The blank only adds HfO₂ to HfO₂, which should shift nothing, yet its vacuum step lies 0.26 ± 0.05 V from that of the stack with no layer, for an unknown cause. So the zero of these shifts is unsure by about that much, and those from the blank were mostly more negative than the measured ones.", "threshold_shift_of_all_cells_V": {"mean": -0.366, "standard_error": 0.068, "cells": 126, "mean_from_the_stack_with_no_layer": -0.092}, "r2SCAN": {"vacuum_step_hafnia_less_silica_eV": -0.878, "slab_gap_eV": 0.861, "highest_filled_state_shares": {"Si": 0.0, "O": 0.95, "Hf": 0.05, "Mg": 0.0, "U": 0.0}, "lowest_empty_state_shares": {"Si": 0.0, "O": 0.08, "Hf": 0.0, "Mg": 0.0, "U": 0.92}, "threshold_shift_V": -1.427, "largest_force_left_eV_per_angstrom": 0.113, "dopants": {"Mg": {"effective_coordination_number": 4.58, "oxygen_bond_angstrom": 2.057, "share_of_its_oxygens_on_Si": 0.53, "share_of_its_oxygens_on_Hf": 0.41}, "U": {"effective_coordination_number": 4.72, "oxygen_bond_angstrom": 2.025, "share_of_its_oxygens_on_Si": 0.32, "share_of_its_oxygens_on_Hf": 0.47}}, "Si_O_Si_bridges": 40, "oxygens_on_one_Si": 16, "O_O_bonds": 0}, "structure_from_the_learned_potentials": {"cell_angstrom": [10.5, 10.5, 29.0], "elements": "Si O Si Si Si O O Si O O Si O O O O O Si O Si O O O O Si O Si Si O O O O Si O O O Si Si Si O O O Si Si Si Si O Si O O O O O O Si O O Si O O O O O O O O O Si O O Si O O Hf Hf O O O O Hf O Hf O O O O O O O Hf O O O O Hf Hf O O O Hf Hf O O Hf Hf O O O Hf O O O O O O O Hf Hf O Hf O O O O O O O O Hf O Hf O Hf Hf O O Hf O Hf O Hf O Hf Hf O O Mg O Mg O U O U U O O Mg O O O O O Mg O O U O O O", "tags": "000101000001100001110101011000110100001110110110101011000011010011101011212221211122111211212222122122212211221122212211112211121211211221221111111111111111111111111111", "positions_angstrom": [[4.517, 4.554, 6.02], [3.075, 4.313, 6.714], [4.161, 9.939, 6.038], [6.484, 8.727, 12.009], [8.043, 7.101, 6.103], [4.262, 0.512, 10.04], [4.951, 3.144, 5.364], [3.866, 0.668, 8.518], [1.1, 3.578, 8.38], [8.564, 9.489, 8.469], [5.426, 1.963, 6.381], [8.977, 0.422, 10.869], [5.151, 3.309, 14.028], [9.339, 2.092, 8.109], [1.422, 2.11, 6.273], [8.844, 5.83, 5.507], [1.598, 0.598, 6.854], [7.134, 8.502, 13.484], [4.336, 0.331, 11.639], [7.554, 8.706, 10.787], [9.036, 8.365, 6.165], [3.507, 5.771, 10.864], [6.899, 2.22, 6.946], [10.152, 3.903, 11.748], [2.257, 0.732, 8.332], [5.085, 6.141, 10.924], [8.81, 9.472, 10.1], [7.51, 6.721, 7.601], [4.508, 1.939, 7.735], [8.569, 0.456, 6.212], [1.516, 7.262, 11.554], [0.276, 8.244, 11.917], [5.689, 4.797, 7.127], [9.817, 1.992, 16.084], [2.621, 10.382, 5.818], [6.006, 6.187, 7.899], [9.541, 4.578, 6.222], [8.461, 1.982, 6.727], [3.275, 9.842, 12.306], [5.711, 6.153, 9.456], [10.161, 8.656, 10.455], [9.264, 9.726, 7.002], [2.191, 5.838, 11.802], [2.103, 4.71, 14.483], [1.624, 3.633, 6.827], [4.104, 1.862, 12.183], [8.831, 1.3, 12.23], [5.227, 0.574, 5.566], [5.851, 4.889, 11.646], [0.638, 4.596, 5.963], [1.098, 4.625, 11.596], [5.017, 7.252, 7.179], [0.628, 9.542, 12.83], [8.772, 6.621, 17.055], [9.304, 4.631, 7.856], [4.519, 5.859, 5.029], [5.155, 7.275, 5.552], [0.322, 10.137, 7.046], [2.205, 1.005, 17.538], [3.757, 0.97, 14.564], [6.736, 7.377, 5.168], [7.36, 5.792, 16.995], [4.384, 8.617, 5.131], [4.37, 9.854, 7.677], [1.733, 7.936, 14.756], [9.646, 3.562, 10.267], [3.913, 2.328, 13.731], [8.979, 3.137, 5.705], [6.925, 8.933, 16.268], [10.008, 3.449, 8.741], [7.989, 3.187, 14.449], [9.013, 4.773, 12.487], [3.696, 2.878, 22.45], [3.42, 4.454, 17.69], [8.94, 1.467, 21.965], [3.699, 1.505, 23.925], [1.949, 3.995, 22.148], [5.608, 7.851, 18.202], [0.198, 2.881, 22.446], [1.421, 8.628, 17.589], [7.003, 4.025, 18.534], [7.313, 0.085, 20.077], [5.445, 1.467, 21.964], [3.694, 6.765, 23.896], [3.854, 7.753, 20.341], [0.183, 8.104, 20.269], [7.19, 7.995, 20.276], [1.952, 9.252, 22.136], [5.548, 6.717, 19.766], [2.499, 3.146, 14.068], [7.197, 4.326, 23.969], [7.006, 2.687, 20.098], [3.694, 4.323, 23.971], [0.2, 8.135, 22.417], [5.445, 5.473, 23.534], [8.945, 3.992, 22.154], [10.426, 5.396, 20.348], [3.703, 9.561, 23.955], [8.95, 0.211, 23.542], [2.058, 8.16, 19.501], [5.445, 3.993, 22.159], [0.199, 4.326, 23.963], [7.2, 8.132, 22.421], [2.333, 9.745, 14.052], [0.196, 6.765, 23.888], [5.442, 6.72, 21.942], [3.737, 2.297, 20.235], [0.09, 4.148, 18.959], [5.454, 9.25, 22.139], [1.949, 6.725, 21.938], [3.405, 9.491, 15.994], [7.56, 2.293, 11.974], [7.194, 1.507, 23.926], [0.201, 9.563, 23.955], [0.199, 1.506, 23.916], [9.092, 6.834, 19.887], [3.701, 8.133, 22.418], [7.194, 6.766, 23.897], [8.773, 1.399, 19.708], [2.77, 6.514, 18.175], [8.617, 7.904, 18.088], [8.704, 0.519, 13.632], [8.941, 6.722, 21.939], [7.204, 9.562, 23.96], [2.667, 5.233, 15.908], [5.089, 4.891, 18.787], [2.517, 10.063, 19.71], [1.948, 5.473, 23.527], [0.211, 2.541, 20.329], [7.194, 2.879, 22.452], [1.919, 3.522, 18.535], [6.941, 9.355, 18.51], [8.947, 5.473, 23.529], [8.928, 3.148, 18.537], [7.472, 5.565, 19.721], [5.452, 0.211, 23.543], [1.953, 1.469, 21.963], [4.255, 0.811, 16.654], [8.949, 9.25, 22.137], [1.952, 0.211, 23.541], [9.704, 7.509, 12.869], [2.031, 1.458, 19.765], [2.792, 7.573, 16.358], [6.901, 2.909, 16.892], [5.402, 7.521, 11.712], [5.504, 1.246, 20.019], [10.499, 0.483, 18.886], [0.448, 2.414, 14.415], [5.797, 10.197, 11.974], [6.924, 3.95, 13.058], [8.158, 0.505, 17.77], [6.537, 7.336, 15.347], [7.902, 1.46, 15.889], [6.133, 0.826, 15.584], [9.655, 9.714, 15.926], [9.68, 5.954, 13.987], [4.604, 7.064, 15.491], [0.494, 4.542, 14.492], [5.32, 0.216, 18.251], [1.184, 0.624, 14.934], [9.906, 5.769, 17.819], [9.224, 9.105, 14.017], [4.097, 2.795, 16.9], [2.702, 5.667, 13.329], [0.551, 0.054, 16.918], [8.937, 7.045, 15.49], [6.751, 5.768, 14.155], [10.171, 2.383, 12.477]]}, "structure_after_r2SCAN": {"cell_angstrom": [10.5, 10.5, 29.0], "elements": "Si O Si Si Si O O Si O O Si O O O O O Si O Si O O O O Si O Si Si O O O O Si O O O Si Si Si O O O Si Si Si Si O Si O O O O O O Si O O Si O O O O O O O O O Si O O Si O O Hf Hf O O O O Hf O Hf O O O O O O O Hf O O O O Hf Hf O O O Hf Hf O O Hf Hf O O O Hf O O O O O O O Hf Hf O Hf O O O O O O O O Hf O Hf O Hf Hf O O Hf O Hf O Hf O Hf Hf O O Mg O Mg O U O U U O O Mg O O O O O Mg O O U O O O", "tags": "000101000001100001110101011000110100001110110110101011000011010011101011212221211122111211212222122122212211221122212211112211121211211221221111111111111111111111111111", "positions_angstrom": [[4.517, 4.554, 6.02], [3.075, 4.313, 6.714], [4.161, 9.939, 6.038], [6.537, 8.668, 12.02], [8.043, 7.101, 6.103], [4.278, 0.474, 10.035], [4.951, 3.144, 5.364], [3.866, 0.668, 8.518], [1.1, 3.578, 8.38], [8.564, 9.489, 8.469], [5.426, 1.963, 6.381], [9.02, 0.396, 10.853], [5.227, 3.22, 14.02], [9.339, 2.092, 8.109], [1.422, 2.11, 6.273], [8.844, 5.83, 5.507], [1.598, 0.598, 6.854], [7.175, 8.442, 13.506], [4.379, 0.262, 11.626], [7.618, 8.665, 10.81], [9.036, 8.365, 6.165], [3.565, 5.711, 10.877], [6.899, 2.22, 6.946], [10.19, 3.877, 11.741], [2.257, 0.732, 8.332], [5.141, 6.082, 10.933], [8.847, 9.444, 10.091], [7.51, 6.721, 7.601], [4.508, 1.939, 7.735], [8.569, 0.456, 6.212], [1.576, 7.227, 11.533], [0.331, 8.212, 11.882], [5.689, 4.797, 7.127], [9.87, 1.917, 16.125], [2.621, 10.382, 5.818], [6.006, 6.187, 7.899], [9.541, 4.578, 6.222], [8.461, 1.982, 6.727], [3.339, 9.755, 12.307], [5.74, 6.137, 9.459], [10.208, 8.633, 10.428], [9.264, 9.726, 7.002], [2.239, 5.798, 11.795], [2.167, 4.637, 14.471], [1.624, 3.633, 6.827], [4.132, 1.784, 12.184], [8.877, 1.275, 12.209], [5.227, 0.574, 5.566], [5.915, 4.808, 11.622], [0.638, 4.596, 5.963], [1.135, 4.595, 11.587], [5.017, 7.252, 7.179], [0.689, 9.508, 12.802], [8.815, 6.535, 17.037], [9.304, 4.631, 7.856], [4.519, 5.859, 5.029], [5.155, 7.275, 5.552], [0.322, 10.137, 7.046], [2.258, 0.942, 17.538], [3.814, 0.898, 14.575], [6.736, 7.377, 5.168], [7.373, 5.757, 16.922], [4.384, 8.617, 5.131], [4.37, 9.854, 7.677], [1.725, 7.882, 14.755], [9.648, 3.566, 10.269], [3.974, 2.25, 13.73], [8.979, 3.137, 5.705], [6.981, 8.884, 16.258], [10.008, 3.449, 8.741], [8.064, 3.14, 14.43], [9.068, 4.75, 12.516], [3.695, 2.742, 22.454], [3.419, 4.37, 17.701], [8.938, 1.331, 21.969], [3.697, 1.37, 23.929], [1.948, 3.86, 22.152], [5.629, 7.729, 18.147], [0.196, 2.745, 22.45], [1.409, 8.525, 17.578], [6.962, 3.886, 18.571], [7.328, -0.043, 20.08], [5.444, 1.331, 21.968], [3.693, 6.63, 23.9], [3.86, 7.654, 20.323], [0.178, 7.983, 20.262], [7.176, 7.872, 20.262], [1.95, 9.116, 22.14], [5.54, 6.625, 19.76], [2.569, 3.082, 14.054], [7.196, 4.19, 23.973], [6.977, 2.547, 20.091], [3.692, 4.188, 23.975], [0.199, 8.0, 22.421], [5.444, 5.338, 23.538], [8.944, 3.857, 22.158], [10.407, 5.271, 20.308], [3.701, 9.426, 23.959], [8.948, 0.075, 23.546], [2.054, 8.059, 19.511], [5.443, 3.858, 22.162], [0.198, 4.19, 23.967], [7.198, 7.996, 22.425], [2.375, 9.676, 14.038], [0.195, 6.63, 23.892], [5.441, 6.585, 21.946], [3.751, 2.172, 20.21], [0.074, 4.025, 18.926], [5.453, 9.114, 22.143], [1.948, 6.59, 21.942], [3.366, 9.44, 16.017], [7.605, 2.281, 11.95], [7.193, 1.372, 23.93], [0.2, 9.427, 23.959], [0.198, 1.371, 23.92], [9.096, 6.723, 19.904], [3.7, 7.997, 22.422], [7.193, 6.63, 23.901], [8.767, 1.304, 19.733], [2.784, 6.432, 18.155], [8.647, 7.792, 18.089], [8.75, 0.487, 13.604], [8.94, 6.586, 21.943], [7.202, 9.427, 23.964], [2.75, 5.156, 15.887], [5.08, 4.803, 18.794], [2.476, 9.96, 19.696], [1.947, 5.338, 23.531], [0.204, 2.418, 20.317], [7.193, 2.744, 22.456], [1.921, 3.43, 18.519], [6.959, 9.237, 18.507], [8.945, 5.338, 23.533], [8.893, 3.046, 18.57], [7.473, 5.454, 19.649], [5.451, 0.076, 23.547], [1.951, 1.333, 21.967], [4.282, 0.742, 16.672], [8.948, 9.115, 22.141], [1.951, 0.076, 23.544], [9.76, 7.478, 12.836], [2.032, 1.362, 19.79], [2.794, 7.504, 16.354], [7.001, 2.886, 16.812], [5.468, 7.451, 11.73], [5.492, 1.085, 20.04], [10.498, 0.421, 18.811], [0.464, 2.361, 14.419], [5.844, 10.139, 11.967], [6.985, 3.916, 13.069], [8.13, 0.428, 17.778], [6.573, 7.272, 15.368], [7.948, 1.371, 15.918], [6.177, 0.763, 15.606], [9.66, 9.7, 15.921], [9.798, 5.943, 13.987], [4.631, 7.103, 15.416], [0.556, 4.471, 14.499], [5.332, 0.093, 18.242], [1.226, 0.57, 14.932], [9.934, 5.623, 17.735], [9.292, 9.07, 13.997], [4.169, 2.723, 16.934], [2.737, 5.621, 13.326], [0.62, -0.028, 16.906], [8.982, 7.004, 15.473], [6.731, 5.706, 14.134], [10.215, 2.352, 12.455]]}, "run_times": ["melt and quench of 2 cells with the learned potential PET-MAD, 64 runs (168 atoms): 2,465 to 4,937 s each on 4 vCPUs (AMD EPYC, Intel Xeon).", "r²SCAN relaxation, 128 runs (168 atoms): 427 to 2,432 s each on 16 vCPUs (AMD EPYC, Intel Xeon).", "HSE06 single point, 4 runs (168 atoms): 837 to 1,033 s each on 16 vCPUs (AMD EPYC)."]}